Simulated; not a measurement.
{"formula": "SrNb2O3(PO4)2", "space_group": "R-3m", "property": "Seebeck coefficient against doping and temperature", "of": {"carriers": "holes"}, "method": {"name": "Boltzmann equation at a constant relaxation time, on r²SCAN's bands with spin–orbit coupling", "program": "The DFT code and BoltzTraP2 26.3.1", "known_error": "In our only tests with gaps over 1 eV in r²SCAN, on three oxides and TiCoSb, whose gaps reach 2.2 eV, it fell short of all 14 measured coefficients, typically by a third. Our checks add no k-points between the lines that a note describes, so a value can occasionally be off by several times what they show, above all where many bands cross near an edge, as in a supercell."}, "notes": ["Each mass is that of one parabolic band with as many holes and the same conductivity or Seebeck coefficient.", "The values without an axis are for grains of all orientations side by side.", "While one sign of carrier conducts, the coefficient depends on how the relaxation time changes with energy, and not on its length. The second set of values has scattering in proportion to the density of states, which in doped crystals missed measurements by more, nearly always falling short, and sometimes had the wrong sign.", "Doping only moves the Fermi level in the static crystal's bands, which is crude at 10²¹ per cm³. Phonon drag and polarons are left out, and whether the crystal can be so doped or so heated isn't calculated.", "The remaining notes are on the crystal's structure and ground state.", "The gap in r²SCAN is typically 20 to 30% too narrow, by our tests."], "caution": "Some of these results are doubtful; see the notes after them.", "structure": {"cell": {"a": 5.273, "c": 27.755}, "sites": [["Sr", "3a", 0, 0, 0], ["Nb", "6c", 0, 0, 0.127], ["P", "6c", 0, 0, 0.3934], ["O", "6c", 0, 0, 0.3394], ["O", "9d", 0.5, 0, 0.5], ["O", "18h", 0.1591, 0.8409, 0.5868]], "relaxed_in": "r²SCAN", "starting_structure": "a calculated one, made by putting other elements into a structure from the Materials Project or the Crystallography Open Database and relaxing it with the learned potential PET-OMat"}, "values": {"net_doping_per_cm3": [1e+18, 1e+19, 1e+20, 1e+21], "seebeck_coefficient_microvolt_per_K": {"300 K": [752, 554, 356, 157], "600 K": [793, 594, 396, 194], "900 K": [824, 625, 427, 228]}, "seebeck_coefficient_with_scattering_by_density_of_states_microvolt_per_K": {"300 K": [687, 490, 297, 127], "600 K": [786, 588, 390, 199], "900 K": [830, 631, 433, 238]}, "seebeck_coefficient_by_axis_microvolt_per_K": {"a": {"300 K": [750, 552, 354, 154], "600 K": [794, 596, 398, 197], "900 K": [829, 631, 432, 234]}, "c": {"300 K": [756, 557, 359, 161], "600 K": [790, 592, 393, 190], "900 K": [815, 616, 418, 217]}}, "conductivity_over_relaxation_time_1e18_per_ohm_m_s": {"300 K": [0.0096, 0.096, 0.95, 8.6], "600 K": [0.0061, 0.061, 0.6, 5.5], "900 K": [0.0045, 0.045, 0.45, 4.1]}, "conductivity_over_relaxation_time_by_axis_1e18_per_ohm_m_s": {"a": {"300 K": [0.009, 0.09, 0.89, 8.0], "600 K": [0.0057, 0.057, 0.56, 5.1], "900 K": [0.0042, 0.042, 0.42, 3.9]}, "c": {"300 K": [0.011, 0.11, 1.1, 9.9], "600 K": [0.007, 0.07, 0.69, 6.3], "900 K": [0.005, 0.05, 0.5, 4.6]}}, "fermi_level_below_the_valence_band_top_eV": {"300 K": [-0.16, -0.1, -0.04, 0.03], "600 K": [-0.38, -0.26, -0.14, -0.02], "900 K": [-0.62, -0.44, -0.26, -0.07]}, "conductivity_mass_in_electron_masses": {"300 K": [2.9, 2.9, 3.0, 3.3], "600 K": [4.6, 4.6, 4.7, 5.1], "900 K": [6.3, 6.3, 6.3, 6.8]}, "seebeck_mass_in_electron_masses": {"300 K": [7.4, 7.4, 7.4, 6.5], "600 K": [5.1, 5.1, 5.0, 4.6], "900 K": [4.3, 4.3, 4.3, 4.1]}, "highest_power_factor_over_relaxation_time_1e10_W_per_m_K2_s": {"300 K": 22, "600 K": 21, "900 K": 22}, "doping_at_that_power_factor_per_cm3": {"300 K": 7e+20, "600 K": 1e+21, "900 K": 1e+21}, "seebeck_coefficient_at_that_power_factor_microvolt_per_K": {"300 K": 187, "600 K": 198, "900 K": 228}, "gap_of_these_bands_eV": 2.36}, "ground_state": {"method": "r²SCAN", "program": "dft", "energy_above_hull_meV_per_atom": 32, "magnetic_order": "none"}, "notes_on_the_results": {"notes": ["The bands have a gap of 2.36 eV, against a gap of 2.38 eV without spin–orbit coupling.", "Within 0.3 eV of their top, the valence bands have maxima at Γ (one valley), at Γ (one valley, 0.02 eV lower) and at the zone-boundary point k = (0, 0, 1.5) (one valley, 0.23 eV lower). Here k is in the reciprocal axes of the conventional cell. Valleys with a barrier of under 15 meV between them count as one. Where two bands cross, the interpolation can make the crossing look like a valley.", "The sums count the calculated bands' states within 1.2 eV of the band edges, with BoltzTraP2's limit on the Fermi function's argument (fd._FD_XMAX) set to 60. For the second set, our script finds the mean squared velocity at each energy in bins of 0.005 meV, on up to eight randomly shifted k-meshes.", "BoltzTraP2 interpolated the bands from 262 k-points that symmetry leaves distinct, and misses further points near the edges by about 1 meV. The crystal's lattice planes lie up to 9.3 Å apart, so each k-point near a band edge was put on a line of 16 across the zone, at right angles to those planes. As a check, the sums were repeated with lines of half as many, and with a Fourier series that is smoother from one line to the next, each time with other random shifts. That changes the given tables of Seebeck coefficients and conductivities by 1% or less, with a coefficient's size taken as at least 86 μV/K and at most 500.", "The highest power factor is sought among the dopings of 10¹⁷ to 10²¹ per cm³ that give the coefficient the carriers' own sign, and leave the Fermi level within 0.5 eV of the gap. At 900 K it is still rising at one of those limits."]}, "run_times": {"this_property": ["r²SCAN+SOC single point with band energies, 2 runs (16 atoms, 49 k-points): 5 s (bands at 28 k-points) and 50 s (bands at 125 k-points) on 16 vCPUs.", "r²SCAN+SOC single point with band energies (16 atoms, 49 k-points, bands at 143 k-points): 58 s on 16 vCPUs (Intel Xeon).", "BoltzTraP2, band interpolation and Boltzmann transport, 3 runs (16 atoms, 12 bands): from 21 s to 26 s (both of those: 262 irreducible k-points) on 4 vCPUs (AMD EPYC), summing to 72 s.", "BoltzTraP2, band interpolation and search for valleys (16 atoms, 12 bands, 125 irreducible k-points): 2 s on 4 vCPUs (AMD EPYC).", "Together these used 35 vCPU-minutes."]}}